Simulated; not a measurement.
{"formula": "C30H39N3O7", "space_group": "P1", "property": "relaxed structure and formation energy", "method": {"name": "r²SCAN+rVV10", "program": "dft", "known_error": "On molecular and organic crystals with hydrogen in our tests, none with a Hubbard U, it put 14 formation energies 0.1 eV per atom below their measured enthalpies, and made volumes 5% too small, on average. Its competing phases and elements may have used any of our builds. Put on one zero, their energies agreed within 0.13 meV per atom in nine of ten, but about one magnetic run in fifty ended in another state."}, "notes": ["The hull is built from a list of measured and predicted phases of these elements, in the same method. Most of those were relaxed by a learned potential and then loosely by DFT, which in a few left the potential's cell as it was.", "The formation energy leaves out zero-point energy, which matters with so much hydrogen, and in our tests those of compounds rich in N–H bonds lay 0.06 to 0.19 eV per atom below their measured enthalpies.", "The cohesive energy is relative to free atoms, and not to free molecules.", "An organic compound can lie far above the hull and still keep, since its bonds change only over high barriers.", "The groups are judged by their atoms' distances, and leave out bonds to metals.", "A label such as C1 counts that element's sites, in the structure's order.", "The formation energy is relative to graphite, H₂ molecules, O₂ molecules and N₂ molecules.", "Our list of phases has no other structure of this formula, so none was compared.", "In a crystal of molecules, the gap in r²SCAN+rVV10 was typically 35 to 45% narrower than by G₀W₀ in our tests."], "structure": {"cell": {"a": 6.19, "b": 9.501, "c": 13.078, "alpha": 108.15, "beta": 93.72, "gamma": 105.88}, "sites": [["C", "1a", 0, 0, 0], ["C", "1a", -0.0022, 0.2101, 0.4821], ["C", "1a", 0.0116, 0.1353, 0.1051], ["C", "1a", 0.0273, 0.1759, 0.2974], ["C", "1a", 0.0619, 0.6381, 0.6927], ["C", "1a", 0.1133, 0.0618, 0.9157], ["C", "1a", 0.1123, 0.6107, 0.7886], ["C", "1a", 0.1392, 0.6395, 0.5063], ["C", "1a", 0.1967, 0.6154, 0.6116], ["C", "1a", 0.2974, 0.5596, 0.8048], ["C", "1a", 0.3548, 0.9486, 0.2828], ["C", "1a", 0.385, 0.5665, 0.6289], ["C", "1a", 0.4343, 0.5385, 0.7245], ["C", "1a", 0.5011, 0.59, 0.2624], ["C", "1a", 0.5065, 0.7394, 0.2411], ["C", "1a", 0.5122, 0.1394, 0.6403], ["C", "1a", 0.5418, 0.0187, 0.6727], ["C", "1a", 0.581, 0.6212, 0.3822], ["C", "1a", 0.6239, 0.4665, 0.096], ["C", "1a", 0.6599, 0.2004, 0.5781], ["C", "1a", 0.7264, 0.3597, 0.9113], ["C", "1a", 0.7206, 0.9603, 0.6437], ["C", "1a", 0.7594, 0.8902, 0.9506], ["C", "1a", 0.8211, 0.4454, 0.0324], ["C", "1a", 0.8336, 0.644, 0.3907], ["C", "1a", 0.8393, 0.1423, 0.5482], ["C", "1a", 0.8531, 0.2272, 0.0873], ["C", "1a", 0.8529, 0.5279, 0.2825], ["C", "1a", 0.869, 0.0223, 0.5821], ["C", "1a", 0.9781, 0.6103, 0.0518], ["H", "1a", 0.0155, 0.5645, 0.2564], ["H", "1a", 0.0164, 0.125, 0.8851], ["H", "1a", 0.0336, 0.6761, 0.1385], ["H", "1a", 0.0047, 0.6286, 0.8504], ["H", "1a", 0.123, 0.3886, 0.063], ["H", "1a", 0.1025, 0.9352, 0.0254], ["H", "1a", 0.1283, 0.6047, 1.0132], ["H", "1a", 0.121, 0.9644, 0.846], ["H", "1a", 0.1735, 0.2171, 0.5071], ["H", "1a", 0.1876, 0.2121, 0.1291], ["H", "1a", 0.1876, 0.5573, 0.4398], ["H", "1a", 0.2171, 0.9754, 0.3242], ["H", "1a", 0.2325, 0.7586, 0.5105], ["H", "1a", 0.2861, 0.1395, 0.9502], ["H", "1a", 0.3359, 0.5365, 0.8791], ["H", "1a", 0.3278, 0.5095, 0.2359], ["H", "1a", 0.3206, 0.9352, 0.1969], ["H", "1a", 0.3764, 0.1877, 0.6652], ["H", "1a", 0.4274, 0.9709, 0.7215], ["H", "1a", 0.4919, 0.5478, 0.5667], ["H", "1a", 0.5172, 0.038, 0.3211], ["H", "1a", 0.5017, 0.5163, 0.4005], ["H", "1a", 0.5798, 0.4989, 0.7358], ["H", "1a", 0.5419, 0.7199, 0.4371], ["H", "1a", 0.6174, 0.2421, 0.8984], ["H", "1a", 0.6258, 0.4197, 0.8802], ["H", "1a", 0.6387, 0.2955, 0.5532], ["H", "1a", 0.6544, 0.9489, 0.9202], ["H", "1a", 0.671, 0.8432, 0.008], ["H", "1a", 0.7445, 0.867, 0.6695], ["H", "1a", 0.7665, 0.7921, 0.8813], ["H", "1a", 0.8673, 0.3524, 0.8659], ["H", "1a", 0.829, 0.4136, 0.2906], ["H", "1a", 0.8171, 0.983, 0.1803], ["H", "1a", 0.8862, 0.6726, 0.0179], ["H", "1a", 0.9304, 0.7631, 0.3966], ["H", "1a", 0.9144, 0.6748, 0.6796], ["H", "1a", 1.0102, 0.978, 0.5608], ["H", "1a", 0.9932, 0.3265, 0.4894], ["O", "1a", 0.1694, 0.3048, 0.3266], ["O", "1a", 0.3607, 0.803, 0.2939], ["O", "1a", 0.4391, 0.4539, 0.0461], ["O", "1a", 0.648, 0.1823, 0.0901], ["O", "1a", 0.6277, 0.7947, 0.1855], ["O", "1a", 0.9016, 0.6149, 0.4851], ["O", "1a", 0.9265, 0.111, 0.3685], ["N", "1a", 0.6642, 0.5227, 0.2063], ["N", "1a", 0.9543, 0.3604, 0.0698], ["N", "1a", 0.9534, 0.0788, 0.1938]], "relaxed_in": "r²SCAN+rVV10", "before_relaxation": {"source": "a measured one from the Crystallography Open Database", "space_group": "P1", "cell": {"a": 6.27, "b": 9.758, "c": 13.249, "alpha": 106.65, "beta": 94.27, "gamma": 105.73}, "sites": [["C", "1a", 0, 0, 0], ["C", "1a", 0.0001, 0.1986, 0.4719], ["C", "1a", 0.0126, 0.1307, 0.1015], ["C", "1a", 0.0322, 0.169, 0.291], ["C", "1a", 0.0768, 0.6335, 0.68], ["C", "1a", 0.1057, 0.0598, 0.9148], ["C", "1a", 0.1322, 0.6147, 0.7775], ["C", "1a", 0.1451, 0.6224, 0.4933], ["C", "1a", 0.2027, 0.6026, 0.5997], ["C", "1a", 0.312, 0.5635, 0.7957], ["C", "1a", 0.3574, 0.9209, 0.2631], ["C", "1a", 0.3838, 0.5529, 0.6193], ["C", "1a", 0.4382, 0.5335, 0.7164], ["C", "1a", 0.512, 0.5771, 0.252], ["C", "1a", 0.5232, 0.7241, 0.231], ["C", "1a", 0.5314, 0.1245, 0.6301], ["C", "1a", 0.557, 0.005, 0.658], ["C", "1a", 0.5919, 0.604, 0.3694], ["C", "1a", 0.6269, 0.4568, 0.0889], ["C", "1a", 0.675, 0.1864, 0.569], ["C", "1a", 0.7117, 0.3427, 0.9067], ["C", "1a", 0.7259, 0.9468, 0.6261], ["C", "1a", 0.7651, 0.8924, 0.9542], ["C", "1a", 0.8131, 0.4286, 0.0238], ["C", "1a", 0.8412, 0.625, 0.3771], ["C", "1a", 0.8462, 0.1285, 0.5363], ["C", "1a", 0.8527, 0.2185, 0.083], ["C", "1a", 0.8597, 0.515, 0.2717], ["C", "1a", 0.8693, 0.0076, 0.5656], ["C", "1a", 0.9712, 0.5858, 0.0347], ["H", "1a", 0.0051, 0.5519, 0.2488], ["H", "1a", 0.0119, 0.1116, 0.888], ["H", "1a", 0.0292, 0.6417, 0.1105], ["H", "1a", 0.0455, 0.6371, 0.8323], ["H", "1a", 0.0925, 0.3715, 0.0554], ["H", "1a", 0.0929, 0.9406, 0.0206], ["H", "1a", 0.0968, 0.5751, 0.9966], ["H", "1a", 0.117, 0.9758, 0.8558], ["H", "1a", 0.1574, 0.2088, 0.4983], ["H", "1a", 0.1695, 0.2009, 0.121], ["H", "1a", 0.194, 0.5522, 0.4367], ["H", "1a", 0.2201, 0.9409, 0.2852], ["H", "1a", 0.2239, 0.7263, 0.4957], ["H", "1a", 0.2561, 0.1303, 0.9461], ["H", "1a", 0.3478, 0.5494, 0.8622], ["H", "1a", 0.356, 0.5057, 0.2284], ["H", "1a", 0.3603, 0.9188, 0.1888], ["H", "1a", 0.4151, 0.1655, 0.6526], ["H", "1a", 0.458, 0.9623, 0.6995], ["H", "1a", 0.4723, 0.5317, 0.5651], ["H", "1a", 0.4888, 0.0003, 0.3092], ["H", "1a", 0.515, 0.5167, 0.3912], ["H", "1a", 0.5631, 0.4993, 0.7283], ["H", "1a", 0.5633, 0.6948, 0.4152], ["H", "1a", 0.6166, 0.2417, 0.9004], ["H", "1a", 0.6209, 0.3962, 0.88], ["H", "1a", 0.6556, 0.2691, 0.5494], ["H", "1a", 0.6701, 0.9456, 0.9301], ["H", "1a", 0.7014, 0.8532, 0.0093], ["H", "1a", 0.744, 0.8639, 0.6458], ["H", "1a", 0.7722, 0.8089, 0.8936], ["H", "1a", 0.8326, 0.335, 0.8647], ["H", "1a", 0.8438, 0.4143, 0.2783], ["H", "1a", 0.8475, 0.9905, 0.1796], ["H", "1a", 0.8879, 0.6402, 0.0042], ["H", "1a", 0.9248, 0.7304, 0.3823], ["H", "1a", 0.952, 0.6678, 0.6683], ["H", "1a", 0.9855, 0.966, 0.5438], ["H", "1a", 0.9891, 0.3, 0.4784], ["O", "1a", 0.1658, 0.2941, 0.3174], ["O", "1a", 0.3617, 0.7764, 0.2721], ["O", "1a", 0.4442, 0.4492, 0.0417], ["O", "1a", 0.6516, 0.1753, 0.0873], ["O", "1a", 0.6588, 0.786, 0.1871], ["O", "1a", 0.9091, 0.5934, 0.4703], ["O", "1a", 0.9364, 0.104, 0.3611], ["N", "1a", 0.6711, 0.511, 0.1967], ["N", "1a", 0.9481, 0.3478, 0.0632], ["N", "1a", 0.96, 0.0753, 0.1902]]}}, "values": {"formation_energy_eV_per_atom": -0.249, "energy_above_hull_meV_per_atom": 157, "cohesive_energy_eV_per_atom": 4.76, "band_gap_eV": 4.26, "gap_is_direct": false, "least_direct_gap_eV": 4.31, "density_g_per_cm3": 1.33, "volume_Å3_per_atom": 8.78, "magnetic_order": "none", "covalent_groups_of_non_metals_per_formula_unit": {"C30H39N3O7": 1}, "dimensions_of_bonding": 0, "is_polar": true, "nearest_neighbours_Å": {"H–N": 1.02, "C–H": 1.08, "C–O": 1.21, "C–N": 1.34, "C–C": 1.39}, "neighbours": {"C1": "1 H at 1.10 Å and 3 C (2 at 1.53 and 1 at 1.54 Å)", "C2 and C8": "2 H at 1.09 to 1.10 Å (108° apart), 1 O at 1.42 to 1.45 Å and 1 C at 1.50 Å (O–C–C 109°)", "C3 and C14": "1 H at 1.09 Å, 1 N at 1.45 to 1.46 Å and 2 C at 1.52 to 1.54 Å", "C4": "2 O at 1.22 and 1.36 Å and 1 N at 1.34 Å", "C5, C7, C10, C12, C13, C16, C17, C20, C22 and C29": "1 H at 1.08 to 1.09 Å and 2 C at 1.39 to 1.40 Å (C–C–C 119 to 121°)", "C6, C21, C23 and C30": "3 H at 1.09 Å and 1 C at 1.53 Å", "C9 and C26": "3 C at 1.39 to 1.50 Å", "C11": "3 H at 1.09 Å and 1 O at 1.45 Å", "C15": "2 O at 1.21 and 1.33 Å (124° apart) and 1 C at 1.52 Å", "C18": "2 H at 1.09 Å (110° apart) and 2 C at 1.51 and 1.52 Å (C–C–C 105°)", "C19 and C27": "1 O at 1.23 to 1.24 Å, 1 N at 1.35 Å (O–C–N 120 to 123°) and 1 C at 1.53 to 1.54 Å", "C24": "1 N at 1.46 Å and 3 C (2 at 1.53 and 1 at 1.54 Å)", "C25": "1 H at 1.10 Å, 1 O at 1.41 Å and 2 C at 1.51 and 1.53 Å", "C28": "2 H at 1.09 and 1.10 Å (109° apart), 1 N at 1.47 Å and 1 C at 1.53 Å (N–C–C 103°)", "H1, H2, H3, H4, H6, H7, H8, H9, H10, H11, H12, H13, H14, H15, H16, H17, H18, H19, H20, H21, H22, H23, H24, H25, H26, H27, H28, H29, H30, H31, H32, H33, H35, H36, H37, H38 and H39": "1 C at 1.08 to 1.10 Å", "H5 and H34": "1 N at 1.02 Å, facing 1 O at 1.88 to 1.93 Å (N–H···O 162 to 176°)", "O1, O3, O4 and O5": "1 C at 1.21 to 1.24 Å", "O2, O6 and O7": "2 C at 1.33 to 1.45 Å (113 to 116° apart)", "N1": "3 C (1 at 1.35, 1 at 1.46 and 1 at 1.47 Å)", "N2 and N3": "1 H at 1.02 Å and 2 C at 1.34 to 1.46 Å (C–N–C 120 to 121°)"}, "lowest_mixture_of_other_formulas": [{"formula": "C", "share_of_atoms": 0.329}, {"formula": "NH3·H2O", "space_group": "Pbca", "share_of_atoms": 0.266, "formation_energy_eV_per_atom": -0.675}, {"formula": "CH4", "space_group": "I-43m", "share_of_atoms": 0.253, "formation_energy_eV_per_atom": -0.258, "structure_is_from": "the Materials Project"}, {"formula": "H2O", "space_group": "R-3", "share_of_atoms": 0.152, "formation_energy_eV_per_atom": -1.067, "structure_is_from": "the Materials Project"}], "energy_above_that_mixture_meV_per_atom": 157}, "measured": ["Measured at 160 K: a = 6.270 Å, b = 9.758 Å, c = 13.249 Å, α = 106.65°, β = 94.27° and γ = 105.73° (Linden et al., Acta Crystallographica C, 2006; COD 2015336). The relaxed volume is 6.0% smaller. In the measured cell, the relaxed fractional coordinates put every atom but H within 0.20 Å of its measured place, and every H within 0.40 Å. A measured place of H is often rough, above all where it was found with X-rays, which hardly see H and put it too near the atom that it is bonded to."], "notes_on_the_results": {"notes": ["DFT reaches this structure both by itself and after a learned potential has taken the relaxation's first steps. No distortion of lower symmetry was looked for, except any that an order of spins or orbitals brings, so the crystal may be unstable against one.", "Its volume ends 6% smaller than in the measured structure from which it began. The calculation leaves out thermal and zero-point expansion.", "The strongest bonds, judged by their lengths, form separate C₃₀H₃₉O₇N₃ groups, and the shortest contact between those is H–O at 1.88 Å. Between atoms other than H it is O–N at 2.86 Å.", "No moments survive from a start with parallel spins.", "The band gap is indirect, from the zone-boundary point k = (0, 0.5, 0) to the zone-boundary point k = (0.5, −0.5, 0.5). The least direct gap lies at the zone-boundary point k = (0.5, −0.5, 0). Here k is in the reciprocal axes of the conventional cell."]}, "run_times": {"relaxation_and_ground_state": ["The learned potential PET-MAD, first guess at the structure, which DFT may not use (79 atoms): 1.8 min on 4 vCPUs (AMD EPYC).", "r²SCAN+rVV10 single point, 2 runs (79 atoms, 18 k-points, spin-polarised): 24 to 44 s each on 16 vCPUs.", "r²SCAN+rVV10 relaxation, 4 runs (79 atoms): from 21 s (18 k-points, 2 steps) to 1.7 min (18 k-points, 12 steps) on 16 vCPUs, summing to 3.2 min.", "r²SCAN+rVV10 single point with band energies, 2 runs (79 atoms, 18 k-points): 45 s (bands at 73 k-points) and 57 s (bands at 110 k-points) on 16 vCPUs (AMD EPYC).", "Together these used 1.7 vCPU-hours."]}}